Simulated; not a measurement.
{"formula": "Ta5Ga2As", "space_group": "Fmmm", "property": "Bader charges", "method": {"name": "r²SCAN, with Bader's analysis of the density", "program": "our DFT code", "known_error": "In our tests on over 100 crystals, our DFT code's and VASP's mean charges of an element differed by 0.01 e in the median, and by about 0.3 e at most, in perchlorates, where our DFT code's match a calculation with all the electrons."}, "notes": ["Sites are numbered by element in the order of the structure's list, and are given only where an element's atoms differ by 0.05 e or more.", "A Bader charge is not an oxidation state: in a salt it's usually smaller, and in an alloy it also counts how the atoms share the space.", "Our own script averages the atoms' charges, and gives any maximum of the density on a bond between two like atoms of a non-metal or metalloid to those atoms.", "Electrons between the atoms, as in an electride, count as an atom's unless the density has a maximum there.", "The values leave out spin–orbit coupling."], "structure": {"cell": {"a": 5.137, "b": 14.23, "c": 14.434}, "sites": [["Ta", "8g", 0.2505, 0, 0], ["Ta", "16m", 0, 0.1012, 0.3257], ["Ta", "16m", 0, 0.1783, 0.1008], ["Ga", "8f", 0.25, 0.25, 0.25], ["Ga", "8i", 0, 0, 0.1663], ["As", "8h", 0, 0.3342, 0]], "relaxed_in": "r²SCAN", "starting_structure": "a calculated one, made by putting other elements into a structure from the Materials Project or the Crystallography Open Database and relaxing it with the learned potential PET-OMat"}, "values": {"mean_charges_e": {"Ta": 0.66, "Ga": -0.94, "As": -1.4}, "charges_of_unlike_sites_e": {"Ta1": 0.57, "Ta2": 0.67, "Ta3": 0.69}, "mean_basin_volumes_Å3": {"Ta": 16.1, "Ga": 16.3, "As": 18.9}}, "ground_state": {"method": "r²SCAN", "program": "our DFT code", "energy_above_hull_meV_per_atom": 17, "magnetic_order": "none"}, "run_times": {"this_property": ["Our DFT code, r²SCAN single point with Bader charges (16 atoms, 375 k-points): 28 s on 16 vCPUs (AMD EPYC)."]}}